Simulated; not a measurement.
{"subject": "A step of wet etching: the Hf–O bond of Hf(OH)₃–OHf(OH)₃, attacked in water by water, with 1 further water molecule", "context": "The cluster is a free molecule that stands for one site of HfO₂, with no lattice to hold it. A metal starts with at most four neighbours here, fewer than it has in many solids, and so may react far more easily than its film. Its levels include its uptake of water, which is taken to be fast, so they aren't like for like with a nonmetal's. It can take up only the case's own few waters, which it shares with any second metal, so it may still have too few. The etchant is met in rinses and every aqueous bath. Clusters and etchants are crossed systematically, so this needn't be a workable etch, and one step's rate isn't a film's etch rate.", "cluster_smiles": "[OH][Hf]([OH])([OH])[O:2][Hf:1]([OH])([OH])[OH]", "etchant_smiles": "[OH2:3]", "numbered_atoms": "1 is the centre, 2 leaves it, and 3 or an atom like it attacks. Protons on N, O, S and halogens are free to move, so the names are of the starting forms.", "total_charge": 0, "method": {"search": "A learned potential (OrbMol-v2), with a correction for the solvent that we fitted to DFT, searched at random for the complexes, intermediates and saddles, with protons passing directly or by way of the other molecules. It kept only paths on which the named etchant breaks the named bond, though a water may bind the centre too, and which leave the cluster's other bonds whole. So an attack by another of the molecules, on another bond or on a capping group may be faster. It also left out structures with a further bridge to a metal, which can be much lower. Most of that search ran on a quicker network that we taught to copy the potential, which then refined the lowest. A second search tried more of the waters on each metal, and other ways of sharing them and their protons, at the minima and saddles of the likelier paths, and a third did so again at those that then seemed to decide the barrier. DFT converged those that seemed clearly lower, and ωB97M-V chose among them. B3LYP-D4 binds each of a metal's ligands about 10 kJ/mol more weakly than ωB97M-V. That, and its liking for H₃O⁺, were then allowed for in choosing those forms, the paths and the side wells. All structures are closed shells, so no path by way of radicals, or of the solid's own electrons and holes, was searched.", "structures_and_vibrations": "B3LYP-D4 in PySCF, in a C-PCM continuum of water with SMD's radii (but at least 2 Å for metals), then converged the lowest candidates, followed each saddle downhill to both its ends by relaxations in short steps, and gave the vibrations, by differences of its forces. Its basis is def2-SVP on H to F, and def2-TZVP on heavier atoms without the main groups' f functions, with diffuse functions on N, chalcogens and halogens. Every structure, vibration and energy here is from DFT or beyond. ", "energies": "Final energies are single points by PySCF, in the def2-TZVPD basis with density fitting, in SMD's continuum of water at 25 °C, with SMD18's radii for Br and I and at least 2 Å for each metal. Elements past Kr have def2's scalar-relativistic core potentials, and there is no other relativity, no spin–orbit coupling and no counterpoise correction. The second continuum is C-PCM, with 1.2 times the van der Waals radii (1.32 Å for H, and at least 2.4 Å for metals) and no surface tensions. The values in a vacuum are on the same structures. There most ions with two or more negative charges don't bind their last electrons, which only the basis holds in. CCSD(T) is a composite estimate of its basis limit in a vacuum, with ωB97M-V's solvation energy added: Hartree–Fock in quadruple zeta, MP2's correlation extrapolated from triple and quadruple zeta (both by PySCF), and Psi4's DLPNO-CCSD(T) less its local MP2 in triple zeta, with its normal cut-offs, but for a tight one on pairs and looser ones on triples. The bases are jun-cc-pV(n+d)Z for H, B to F and Al to Cl, cc-pwCVnZ for the d block, and aug-cc-pwCVnZ less its highest diffuse shell for the heavier p block, with core potentials from Cu on. The d block's outer cores and the heavier p block's d shells are correlated, and other cores are frozen. On 14 small reactions of ours, the local approximation was 0.014 eV (0.6% of their mean size) from canonical CCSD(T) on average, and at most 0.04 eV (3%), and bound every complex a little too weakly.", "charges_and_bond_orders": "Charges, Wiberg's bond orders (both in intrinsic atomic orbitals) and frontier levels are ωB97M-V's in SMD. Atoms are numbered by their lines in that point's own structure, and angles are in degrees.", "free_energies": "A free energy adds to each method's energy the zero-point and thermal terms of a rigid rotor and harmonic oscillator, with Grimme's free-rotor entropy for soft modes, at 1 mol/L. Each state is the lowest arrangement that was found for it, with no symmetry number or entropy of conformers, so values are for one bond. Changes of conformer and of hydrogen bonds, the moves of protons away from an intermediate's centre or within the reactants' and products' complexes, and a metal's uptake of water are all taken to be fast.", "barriers_and_rates": "The barrier is the largest rise in free energy along the path, from the separate reactants, their complex, or any intermediate that is reached before that rise's top. B3LYP-D4, with estimated thermal terms, judges which minima off the path are so reached. But where such a minimum seemed deep enough to raise the barrier, and its way in lay within about 30 kJ/mol of that top, ωB97M-V at 25 °C settles it for all methods. Every method's barrier is along the path that is lowest by ωB97M-V, which needn't be its own lowest. Rates are Eyring's, with no tunnelling or recrossing. The continuum is that of pure water at 25 °C at every temperature, which is a rough stand-in for a hot or concentrated bath, and its own entropy is counted in the energy. Bringing molecules together costs a gas's entropy here, so a barrier from the separate reactants probably grows too fast with temperature, by roughly 15 kJ/mol in 100 K, and these rates give no reliable activation energy."}, "known_errors": "These calculations missed their check against measurements, in every method. On 31 measured rates of molecules in water, ωB97M-V's barriers are 13 kJ/mol (17%) off on average, which is over a hundredfold in rate. It orders 49 of 53 clearly different pairs of molecules' rates rightly, but its differences are about as far off as the measured ones are large. Against 19 etch rates of Si, Ge and their compounds, each taken as one site's barrier, it's 27 kJ/mol (30%) off, and orders only 16 of 21 clear pairs rightly, so it doesn't predict selectivities. Its 22 activation energies are 30 kJ/mol (51%) too low on average. No molecule tested an oxidation, fluoride's attack on Si, or any bond of Si or Ge but Si–O, and nothing tested HfO₂, ZrO₂, a low-k film or any III–V compound but AlN. For metals, ωB97M-V's barriers are 15 kJ/mol (29%) too low on average for eight exchanges on dissolved Al and Ga. Against nine etch rates of metals' oxides they are 44 (54%) too low, and order only 8 of 14 clear pairs rightly. In our own tests, three new searches in place of the one, with an earlier and less thorough way of following them up, moved 102 barriers by 4 kJ/mol (6%) on average, 13 of them by over 10, and by at most 26. Converging and vibrating the structures again in a triple-zeta basis on every atom moved 21 smaller cases' barriers by 1.2 kJ/mol (1.4%) on average, and by at most 4. The forces leave out the grid's response. Adding it, on a finer grid, moved 34 structures' free energies by 0.3 kJ/mol on average (0.4% of a typical barrier), and by at most 3.", "separate_reactants": {"about": "The zero of every level is the cluster alone at 1 mol/L, and the etchant together with its waters at 27.7 mol/L, which is pure water's 55.3 shared among such clusters, each in the continuum. Its metal has taken up no more water there, so the other levels include any that it then binds.", "cluster": {"centre": "Hf6", "centre's_charge": 1.86, "centre's_neighbours": [{"atoms": "Hf6–O5", "group": "O(Hf), which leaves", "length_ang": 1.968, "bond_order": 0.92, "charge": -0.86, "hydrogen_bonds_accepted": 0}, {"atoms": "Hf6–O7", "group": "OH", "length_ang": 1.984, "bond_order": 0.88, "charge": -0.87, "hydrogen_bonds_accepted": 0, "angle_from_the_leaving_atom": 113}, {"atoms": "Hf6–O8", "group": "OH", "length_ang": 2.009, "bond_order": 0.8, "charge": -0.87, "hydrogen_bonds_accepted": 1, "angle_from_the_leaving_atom": 103}, {"atoms": "Hf6–O9", "group": "OH", "length_ang": 1.998, "bond_order": 0.85, "charge": -0.88, "hydrogen_bonds_accepted": 0, "angle_from_the_leaving_atom": 109}], "highest_filled_eV": -10.87, "lowest_empty_eV": 0.514}, "etchant_with_its_waters": {"molecules": "2 H₂O", "highest_filled_eV": -11.431}}, "mechanism": "hydrolysis, in which the metal's uptake of water isn't counted as a step of its own", "lowest_path_found": [{"point": "the reactants' complex", "molecules": "Hf₂H₁₀O₉", "free_energy_at_25_C_kJ_per_mol": {"ωB97M-V": -36.9, "PBE0-D3(BJ)": -23.3, "r²SCAN-D4": -36.7, "LC-ωPBE-D3(BJ)": -34.2, "ωB97M-V in C-PCM": -67.4}, "energy_without_thermal_terms_by_ωB97M-V_kJ_per_mol": -93.8, "centre": "Hf6", "centre's_charge": 1.8, "centre's_neighbours": [{"atoms": "Hf6–O5", "group": "OH(Hf), which leaves", "length_ang": 2.155, "bond_order": 0.49, "charge": -0.82, "hydrogen_bonds_accepted": 0}, {"atoms": "Hf6–O7", "group": "OH", "length_ang": 1.979, "bond_order": 0.93, "charge": -0.83, "hydrogen_bonds_accepted": 0, "angle_from_the_leaving_atom": 164}, {"atoms": "Hf6–O8", "group": "OH₂", "length_ang": 2.208, "bond_order": 0.41, "charge": -0.72, "hydrogen_bonds_accepted": 0, "angle_from_the_leaving_atom": 78}, {"atoms": "Hf6–O9", "group": "OH", "length_ang": 2.012, "bond_order": 0.82, "charge": -0.89, "hydrogen_bonds_accepted": 0, "angle_from_the_leaving_atom": 88}, {"atoms": "Hf6–O10", "group": "OH", "length_ang": 1.985, "bond_order": 0.88, "charge": -0.9, "hydrogen_bonds_accepted": 0, "angle_from_the_leaving_atom": 92}]}, {"point": "saddle 1", "what": "Between the two ends of its descents, Hf6–O5 breaks.", "unstable_mode_per_cm": "88i", "that_mode_mostly_changes": ["O5–Hf6"], "free_energy_at_25_C_kJ_per_mol": {"ωB97M-V": 9.2, "PBE0-D3(BJ)": 14.2, "r²SCAN-D4": 5.2, "LC-ωPBE-D3(BJ)": 11.8, "ωB97M-V in C-PCM": -5.2}, "energy_without_thermal_terms_by_ωB97M-V_kJ_per_mol": -45.5, "centre": "Hf6", "centre's_charge": 1.86, "centre's_neighbours": [{"atoms": "Hf6–O5", "group": "OH(Hf), which leaves", "length_ang": 3.232, "bond_order": 0.06, "charge": -0.85, "hydrogen_bonds_accepted": 1}, {"atoms": "Hf6–O7", "group": "OH", "length_ang": 1.968, "bond_order": 0.92, "charge": -0.88, "hydrogen_bonds_accepted": 0, "angle_from_the_leaving_atom": 85}, {"atoms": "Hf6–O8", "group": "OH", "length_ang": 2.025, "bond_order": 0.74, "charge": -0.85, "hydrogen_bonds_accepted": 1, "angle_from_the_leaving_atom": 71}, {"atoms": "Hf6–O9", "group": "OH", "length_ang": 2.004, "bond_order": 0.83, "charge": -0.9, "hydrogen_bonds_accepted": 0, "angle_from_the_leaving_atom": 60}, {"atoms": "Hf6–O10", "group": "OH", "length_ang": 1.982, "bond_order": 0.93, "charge": -0.84, "hydrogen_bonds_accepted": 0, "angle_from_the_leaving_atom": 164}]}, {"point": "the products' complex", "molecules": "HfH₆O₅ + HfH₄O₄", "free_energy_at_25_C_kJ_per_mol": {"ωB97M-V": 8.0, "PBE0-D3(BJ)": 8.5, "r²SCAN-D4": 2.7, "LC-ωPBE-D3(BJ)": 8.7, "ωB97M-V in C-PCM": -0.3}, "energy_without_thermal_terms_by_ωB97M-V_kJ_per_mol": -46.4, "centre": "Hf6", "centre's_charge": 1.88, "centre's_neighbours": [{"atoms": "Hf6–O5", "group": "OH(Hf), which leaves", "length_ang": 3.909, "bond_order": 0, "charge": -0.85, "hydrogen_bonds_accepted": 1}, {"atoms": "Hf6–O7", "group": "OH", "length_ang": 1.971, "bond_order": 0.92, "charge": -0.89, "hydrogen_bonds_accepted": 0}, {"atoms": "Hf6–O8", "group": "OH", "length_ang": 2.023, "bond_order": 0.75, "charge": -0.85, "hydrogen_bonds_accepted": 1}, {"atoms": "Hf6–O9", "group": "OH", "length_ang": 1.994, "bond_order": 0.89, "charge": -0.86, "hydrogen_bonds_accepted": 0}, {"atoms": "Hf6–O10", "group": "OH", "length_ang": 1.98, "bond_order": 0.89, "charge": -0.9, "hydrogen_bonds_accepted": 0}]}], "barrier": {"at_25_C_kJ_per_mol": {"ωB97M-V": 46.1, "PBE0-D3(BJ)": 37.4, "r²SCAN-D4": 41.9, "LC-ωPBE-D3(BJ)": 46.0, "ωB97M-V in C-PCM": 67.1}, "range_over_the_methods_kJ_per_mol": 29.7, "that_range_as_percent_of_ωB97M-V's_barrier": 64, "by_ωB97M-V_it_runs": "from the reactants' complex to saddle 1", "its_parts_by_ωB97M-V_kJ_per_mol": {"energy_in_a_vacuum": 65.9, "the_continuum": -17.6, "zero_point_energy": -1.8, "thermal_enthalpy": -1.1, "minus_T_times_entropy": 0.7}, "the_same_rise_by_the_structures'_B3LYP-D4_kJ_per_mol": 43.7}, "rates": [{"celsius": 25, "barrier_by_ωB97M-V_kJ_per_mol": 46.1, "log10_of_the_rate_per_second_in_pure_water": {"ωB97M-V": 4.7, "PBE0-D3(BJ)": 6.2, "r²SCAN-D4": 5.4, "LC-ωPBE-D3(BJ)": 4.7, "ωB97M-V in C-PCM": 1.0}}, {"celsius": 80, "barrier_by_ωB97M-V_kJ_per_mol": 46.3, "log10_of_the_rate_per_second_in_pure_water": {"ωB97M-V": 6.0, "PBE0-D3(BJ)": 7.3, "r²SCAN-D4": 6.6, "LC-ωPBE-D3(BJ)": 6.0, "ωB97M-V in C-PCM": 3.0}}, {"celsius": 160, "barrier_by_ωB97M-V_kJ_per_mol": 46.7, "log10_of_the_rate_per_second_in_pure_water": {"ωB97M-V": 7.3, "PBE0-D3(BJ)": 8.4, "r²SCAN-D4": 7.8, "LC-ωPBE-D3(BJ)": 7.3, "ωB97M-V in C-PCM": 4.9}}], "net_reaction": {"about": "That bond's reaction with the neutral reagent, between separate molecules in the continuum with no explicit water, each at 1 mol/L but for water, which is pure. Against eight measured equilibria, ωB97M-V's net reactions are 28 kJ/mol (109%) too favourable for the four in which HF replaces a borate's OH, and 6 (47%) off on average for the rest.", "smiles": "O + [OH][Hf]([OH])([OH])[O][Hf]([OH])([OH])[OH] >> [OH][Hf]([OH])([OH])[OH] + [OH][Hf]([OH])([OH])[OH]", "free_energy_at_25_C_kJ_per_mol": {"ωB97M-V": 4.7, "PBE0-D3(BJ)": 6.4, "r²SCAN-D4": 6.4, "LC-ωPBE-D3(BJ)": 4.1, "CCSD(T)": 12.6, "ωB97M-V in C-PCM": 1.8}, "energy_without_thermal_terms_by_ωB97M-V_kJ_per_mol": 36.6}, "starts_in_the_search": 10638, "series": ["M(OH)₃–OM(OH)₃, in which what changes is the element M", "Hf(OH)₃ bound to a metal through O, in which what changes is the group that leaves", "Hf(OH)₃–OHf(OH)₃ with each etchant"], "structures_ang": {"the separate cluster": ["O -1.800 1.002 2.934", "Hf -0.548 -0.175 1.911", "O -1.511 -1.560 0.855", "O 0.728 -0.978 3.224", "O 0.408 0.819 0.498", "Hf 0.603 0.547 -1.441", "O 2.437 0.015 -1.981", "O -0.698 -0.933 -1.832", "O 0.066 2.229 -2.377", "H -2.575 1.449 2.565", "H -1.360 -1.530 -0.115", "H 1.362 -1.684 3.034", "H 3.184 -0.222 -1.414", "H -0.691 -1.492 -2.621", "H 0.396 2.512 -3.241"], "the reactants' complex": ["O 0.309 -1.502 -1.800", "Hf 0.584 0.518 -1.743", "O 2.495 1.180 -1.830", "O -0.909 1.717 -0.948", "O 1.015 0.208 0.388", "Hf -0.172 -0.773 1.896", "O -1.491 -1.163 3.319", "O -1.377 1.022 1.443", "O 1.513 -1.017 2.970", "O -0.501 -2.326 0.704", "O 0.101 0.884 -3.615", "H -0.061 -1.918 -2.591", "H 2.856 1.509 -2.665", "H -1.283 1.374 0.476", "H -2.159 -0.972 3.985", "H 1.493 -1.250 3.908", "H -1.616 2.049 -1.518", "H 1.898 0.489 0.668", "H -0.218 -2.178 -0.233", "H -0.165 1.112 -4.510", "H -2.313 1.037 1.696"], "saddle 1": ["O -0.309 -1.263 -1.859", "Hf 0.768 0.461 -1.694", "O 2.528 -0.272 -2.271", "O -1.200 1.356 -0.938", "O 1.327 0.979 0.183", "Hf -0.532 -0.720 2.209", "O -0.613 -2.034 0.746", "O -1.543 0.938 1.635", "O 1.364 -0.302 2.704", "O -1.340 -1.520 3.833", "O 0.531 1.817 -3.164", "H 0.044 -1.987 -2.398", "H 3.289 -0.693 -1.853", "H -2.016 1.197 -1.436", "H -0.519 -1.826 -0.217", "H 1.801 0.146 1.953", "H -1.410 1.220 0.037", "H 1.023 1.807 0.581", "H -1.903 -2.306 3.872", "H 1.101 1.797 -3.945", "H -2.390 1.205 2.021"], "the products' complex": ["O 0.966 -0.390 1.528", "Hf 0.337 1.684 0.816", "O -1.566 0.958 0.905", "O 1.220 2.158 2.564", "O 1.383 1.266 -0.867", "Hf -0.584 -2.049 -1.512", "O -2.138 -1.237 -0.612", "O 0.652 -2.524 0.018", "O -1.029 -3.548 -2.751", "O 0.355 -0.649 -2.550", "O -0.155 3.559 0.300", "H 0.872 -1.223 0.970", "H -2.295 1.593 0.852", "H 1.171 3.068 2.892", "H -1.998 -0.427 -0.055", "H 0.779 -0.639 2.446", "H -1.874 -4.016 -2.807", "H 2.348 1.190 -0.875", "H 0.740 0.096 -2.024", "H -0.616 4.222 0.831", "H 1.433 -3.090 -0.069"]}, "run_times": ["search by a learned potential (OrbMol-v2) plus a model of solvation, 5 runs (6 to 21 atoms): 49 to 1,051 s each on 16 vCPUs (AMD EPYC, Intel Xeon).", "convergence of saddles, with the descents to their ends, by B3LYP-D4 in C-PCM water, in PySCF (21 atoms): 697 s on 8 vCPUs (AMD EPYC).", "relaxation of the lowest candidates by B3LYP-D4 in C-PCM water, in PySCF, 3 runs (15 to 21 atoms): 427 to 466 s each on 8 vCPUs (AMD EPYC).", "vibrations by B3LYP-D4 in C-PCM water, in PySCF, 4 runs (15 to 21 atoms): 311 to 848 s each on 16 vCPUs (AMD EPYC, Intel Xeon).", "def2-TZVPD single points in PySCF, in four functionals in SMD water, and in ωB97M-V also in C-PCM and a vacuum, 7 runs (3 to 21 atoms): 18 to 1,270 s each on 4 vCPUs (AMD EPYC).", "search by a learned potential (OrbMol-v2) plus a model of solvation, 3 runs (3 to 9 atoms): 10 to 290 s each on 4 vCPUs (AMD EPYC).", "relaxation of the lowest candidates by B3LYP-D4 in C-PCM water, in PySCF, 3 runs (3 to 9 atoms): 16 to 189 s each on 4 vCPUs (AMD EPYC).", "vibrations by B3LYP-D4 in C-PCM water, in PySCF, 3 runs (3 to 9 atoms): 7 to 174 s each on 4 vCPUs (AMD EPYC)."]}